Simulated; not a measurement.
{"material": "amorphous Al₂Sn₂O₇ on AlGaAs₂", "family": "amorphous insulators on silicon, germanium and other cubic channels", "design": {"channel": "AlGaAs2", "host": "Sn", "guest": "Al", "share": 0.5, "nitrogen": 0}, "what": "one periodic stack of amorphous Al₂Sn₂O₇ and AlGaAs₂(001), with two interfaces", "formula": "Al50Ga24Sn26As40O103", "method": "A stack is periodic, with two abrupt interfaces on AlGaAs₂(001), and has no native oxide, interlayer, hydrogen or fixed charge. Both of the channel's faces end in Al and Ga. The insulator has just enough extra anions to take the electrons of the faces' cut bonds. The channel is an unstrained, ordered cell of eight atoms, and not a random alloy. The insulator was melted and quenched between the faces by the learned potential PET-MAD, with every mass set to 25 u, under restraints that keep the channel whole, its back bonds free of anions, the anions apart and the film unpolarised. Then r²SCAN relaxed it for up to about eight steps at one k-point, with the channel's inner planes held, and lined up the two sides by the potentials at their atoms. The insulator's edges are medians over 6 cells of the glass alone, which PET-MAD quenched and r²SCAN relaxed. They are from PBE0 with 1/ε∞ of exact exchange, in one snapshot of PET-MAD's zero-point and 300 K vibrations. The channel's edges are HSE06's at r²SCAN's lattice, with the valence edge raised as spin–orbit coupling raises r²SCAN's. The code is our DFT code, but for the channel's lattice and spin–orbit shift and the glass's ε∞, which are VASP's.", "check_against_measurements": {"summary": "This method failed its check, against internal photoemission from one group on 12 channels and photoemission from seven groups on silicon. Between channels, a change in the insulator's conduction edge over the channel's valence edge was 0.68 eV off (root mean square), where 0.5 was allowed and predicting no change gives 0.70. A change of insulator was 0.69 eV off for electrons, against 0.64, and 0.87 for holes, against 0.92. Without silica, both were about twice as far off as predicting no change. Against internal photoemission, the conduction edges of insulators other than silica lay 0.5 eV too low on silicon, on average, and 0.5 eV too high on germanium. Barriers for holes were 0.7 eV too high on average, and Al₂O₃'s and HfO₂'s on silicon 0.9 to 2.3 eV too high. Nine of the alloy channels weren't compared, SiGe among them. The channel's gap, which the barrier for electrons subtracts, is unchecked, as are the density, the permittivity and the bonds.", "properties": {}}, "caveats": ["The potential feels no long-range field, and it sets where the ions near the interface end up, and so the interface's dipole. Melting eight pairs again in r²SCAN moved their mean barriers by up to 0.7 eV, and the standard errors leave that out.", "A stack has a gap if r²SCAN gives it over 0.3 eV at its one k-point. The others are averaged in, and the mean is unsound if they are the majority.", "By our own rule, a cell is partly crystallised if its cations' strongest Bragg peak is over half a perfect crystal's. Glassy ones have 0.15 to 0.4 of it, and some lie between.", "The hybrid's gaps of these glasses can miss those of real films by about 2 eV either way. Silica's is 9.9 eV against a measured 8.9 (Afanas'ev and Stesmans, 2000)."], "this_stack": {"electron_barrier_ev": null, "hole_barrier_ev": null, "r2scan_gap_at_one_k_point_ev": 0.055}, "mean_of_all_stacks": {"electron_barrier_ev": null, "hole_barrier_ev": null, "percent_with_a_gap": 0.0}, "partly_crystallised": false, "strongest_bragg_peak_of_the_cations": 0.178, "mean_atom_of_the_channel_faces": {"bonds_to_insulator_anions": 2.062, "bonds_to_insulator_cations": 0.062, "bonds_along_the_face": 0.0, "share_with_under_four_bonds": 0.0}, "largest_force_left_ev_angstrom": 0.116, "quench_ps": 13.8, "structure_from_learned_potential": {"lattice_angstrom": [[11.347, 0.0, 0.0], [0.0, 11.347, 0.0], [0.0, 0.0, 31.894]], "sites_fractional": [["Al", 0.0501, 0.0331, 0.4509], ["Ga", 0.2444, 0.2478, 0.4412], ["Al", 0.0359, 0.5228, 0.4507], ["Ga", 0.2327, 0.7434, 0.4355], ["Al", 0.5153, 0.0084, 0.4422], ["Ga", 0.7469, 0.2134, 0.4483], ["Al", 0.5282, 0.5281, 0.4483], ["Ga", 0.7327, 0.7656, 0.4451], ["As", 0.1209, 0.3799, 0.3997], ["As", 0.3821, 0.1283, 0.3992], ["As", 0.1255, 0.8891, 0.3967], ["As", 0.385, 0.6243, 0.4007], ["As", 0.6333, 0.3732, 0.4075], ["As", 0.8892, 0.1182, 0.4025], ["As", 0.624, 0.8802, 0.3947], ["As", 0.8769, 0.6311, 0.4078], ["Al", 0.0006, 0.2513, 0.3568], ["Ga", 0.2566, 0.0052, 0.3552], ["Al", 0.999, 0.752, 0.3584], ["Ga", 0.2512, 0.5003, 0.3572], ["Al", 0.5058, 0.2557, 0.3575], ["Ga", 0.7587, 0.0042, 0.3558], ["Al", 0.5007, 0.7491, 0.3546], ["Ga", 0.7552, 0.5035, 0.3604], ["As", 0.1246, 0.125, 0.3113], ["As", 0.3754, 0.375, 0.3113], ["As", 0.1246, 0.625, 0.3113], ["As", 0.3754, 0.875, 0.3113], ["As", 0.6246, 0.125, 0.3113], ["As", 0.8754, 0.375, 0.3113], ["As", 0.6246, 0.625, 0.3113], ["As", 0.8754, 0.875, 0.3113], ["Al", 0.0, 0.0, 0.2668], ["Ga", 0.25, 0.25, 0.2668], ["Al", 0.0, 0.5, 0.2668], ["Ga", 0.25, 0.75, 0.2668], ["Al", 0.5, 0.0, 0.2668], ["Ga", 0.75, 0.25, 0.2668], ["Al", 0.5, 0.5, 0.2668], ["Ga", 0.75, 0.75, 0.2668], ["As", 0.1246, 0.375, 0.2224], ["As", 0.3754, 0.125, 0.2224], ["As", 0.1246, 0.875, 0.2224], ["As", 0.3754, 0.625, 0.2224], ["As", 0.6246, 0.375, 0.2224], ["As", 0.8754, 0.125, 0.2224], ["As", 0.6246, 0.875, 0.2224], ["As", 0.8754, 0.625, 0.2224], ["Al", 0.0, 0.25, 0.1779], ["Ga", 0.25, 0.0, 0.1779], ["Al", 0.0, 0.75, 0.1779], ["Ga", 0.25, 0.5, 0.1779], ["Al", 0.5, 0.25, 0.1779], ["Ga", 0.75, 0.0, 0.1779], ["Al", 0.5, 0.75, 0.1779], ["Ga", 0.75, 0.5, 0.1779], ["As", 0.1246, 0.125, 0.1334], ["As", 0.3754, 0.375, 0.1334], ["As", 0.1246, 0.625, 0.1334], ["As", 0.3754, 0.875, 0.1334], ["As", 0.6246, 0.125, 0.1334], ["As", 0.8754, 0.375, 0.1334], ["As", 0.6246, 0.625, 0.1334], ["As", 0.8754, 0.875, 0.1334], ["Al", 0.997, 0.0019, 0.0858], ["Ga", 0.2389, 0.2636, 0.0859], ["Al", 0.005, 0.4964, 0.0867], ["Ga", 0.2494, 0.7515, 0.0882], ["Al", 0.4904, 0.0081, 0.0891], ["Ga", 0.7514, 0.2494, 0.0887], ["Al", 0.4971, 0.5017, 0.0868], ["Ga", 0.7498, 0.7517, 0.0884], ["As", 0.11, 0.3705, 0.0375], ["As", 0.3655, 0.1356, 0.0433], ["As", 0.1215, 0.8704, 0.0423], ["As", 0.3697, 0.6284, 0.0416], ["As", 0.6249, 0.3713, 0.0454], ["As", 0.8666, 0.1257, 0.0411], ["As", 0.6117, 0.8745, 0.0481], ["As", 0.8839, 0.6344, 0.0439], ["Al", 0.9156, 0.2313, 0.9741], ["Ga", 0.2508, 0.995, 0.9999], ["Al", 0.0209, 0.7314, 0.9919], ["Ga", 0.2204, 0.5228, 0.9974], ["Al", 0.5065, 0.2403, 0.997], ["Ga", 0.7057, 0.0203, 0.0041], ["Al", 0.4736, 0.7798, 1.0], ["Ga", 0.7709, 0.4906, 0.0068], ["Sn", 0.2521, 0.4731, 0.6814], ["Sn", 0.1768, 0.7659, 0.7072], ["Al", 0.9811, 0.5552, 0.7247], ["O", 0.0738, 0.9998, 0.8115], ["Sn", 0.3637, 0.3966, 0.5309], ["Sn", 0.981, 0.2251, 0.7085], ["O", 0.9883, 0.7231, 0.7232], ["O", 0.0912, 0.9446, 0.5994], ["O", 0.1269, 0.1513, 0.6709], ["O", 0.9969, 0.1772, 0.5943], ["O", 0.8792, 0.1629, 0.814], ["Al", 0.0878, 0.0718, 0.9115], ["Al", 0.0754, 0.7496, 0.6019], ["O", 0.7515, 0.8824, 0.8503], ["Al", 0.0861, 0.8686, 0.7837], ["Sn", 0.268, 0.9421, 0.6114], ["O", 0.8889, 0.5483, 0.6717], ["O", 0.4582, 0.7458, 0.546], ["O", 0.336, 0.4628, 0.7973], ["O", 0.8281, 0.135, 0.7083], ["Al", 0.7943, 0.9742, 0.7091], ["O", 0.2411, 0.6067, 0.8632], ["O", 0.0863, 0.4129, 0.889], ["Al", 0.5284, 0.7832, 0.7855], ["O", 0.1461, 0.151, 0.8681], ["Al", 0.3908, 0.4142, 0.9217], ["O", 0.1585, 0.3878, 0.637], ["O", 0.8422, 0.5769, 0.7551], ["O", 0.9538, 0.841, 0.9652], ["O", 0.2854, 0.5405, 0.5566], ["O", 0.6757, 0.7322, 0.7936], ["O", 0.802, 0.188, 0.5028], ["O", 0.5786, 0.7141, 0.8717], ["Sn", 0.5649, 0.4101, 0.6199], ["O", 0.3103, 0.6335, 0.7085], ["Al", 0.1434, 0.1422, 0.8093], ["Sn", 0.3852, 0.6513, 0.5968], ["Al", 0.1387, 0.5556, 0.911], ["O", 0.4752, 0.7426, 0.6477], ["Sn", 0.7407, 0.2412, 0.8422], ["O", 0.6227, 0.2651, 0.893], ["O", 0.9114, 0.951, 0.6696], ["O", 0.3847, 0.9, 0.9818], ["Sn", 0.4663, 0.0976, 0.7797], ["O", 0.3442, 0.3318, 0.4758], ["Al", 0.379, 0.8565, 0.516], ["Sn", 0.1589, 0.2312, 0.6099], ["Sn", 0.8472, 0.8706, 0.9196], ["O", 0.1526, 0.3009, 0.8127], ["Al", 0.1397, 0.8738, 0.5206], ["O", 0.7118, 0.375, 0.793], ["O", 0.5208, 0.9305, 0.8055], ["O", 0.4151, 0.6935, 0.8076], ["O", 0.0733, 0.5903, 0.6017], ["O", 0.7945, 0.1517, 0.6243], ["O", 0.8137, 0.9455, 0.7642], ["O", 0.5337, 0.0152, 0.8961], ["O", 0.0288, 0.1596, 0.9498], ["O", 0.5856, 0.1196, 0.9764], ["Sn", 0.0963, 0.476, 0.5541], ["O", 0.2005, 0.325, 0.5556], ["Al", 0.0632, 0.3987, 0.7859], ["Al", 0.6232, 0.9923, 0.8476], ["O", 0.5644, 0.2302, 0.6438], ["Al", 0.7235, 0.7199, 0.8515], ["O", 0.03, 0.9476, 0.4945], ["Sn", 0.2234, 0.0654, 0.7201], ["Sn", 0.8296, 0.7602, 0.7608], ["O", 0.7827, 0.8041, 0.7009], ["O", 0.7419, 0.3836, 0.616], ["O", 0.3339, 0.8195, 0.8857], ["O", 0.7624, 0.7215, 0.9095], ["Al", 0.8748, 0.2858, 0.6085], ["O", 0.4659, 0.3414, 0.9612], ["O", 0.4973, 0.499, 0.5024], ["O", 0.7576, 0.6584, 0.5478], ["Al", 0.9204, 0.7864, 0.6699], ["O", 0.4847, 0.5379, 0.9057], ["Al", 0.3962, 0.3893, 0.7568], ["O", 0.0782, 0.7747, 0.6569], ["O", 0.1147, 0.6281, 0.9698], ["O", 0.0932, 0.1589, 0.7512], ["O", 0.7307, 0.9728, 0.9484], ["O", 0.0971, 0.5466, 0.685], ["Al", 0.9443, 0.4861, 0.8715], ["Sn", 0.9289, 0.0196, 0.613], ["O", 0.6885, 0.5239, 0.9534], ["O", 0.5183, 0.4817, 0.7365], ["O", 0.1448, 0.1429, 0.4626], ["O", 0.3998, 0.51, 0.6452], ["O", 0.6064, 0.1282, 0.8152], ["O", 0.5765, 0.072, 0.5516], ["Sn", 0.8927, 0.9888, 0.8258], ["O", 0.5347, 0.5539, 0.5824], ["Al", 0.6243, 0.3604, 0.7471], ["Al", 0.8127, 0.4952, 0.8009], ["O", 0.0019, 0.6121, 0.8946], ["O", 0.499, 0.27, 0.7603], ["Sn", 0.3886, 0.9443, 0.9208], ["O", 0.1087, 0.5412, 0.769], ["Al", 0.1852, 0.3076, 0.8692], ["O", 0.2532, 0.8028, 0.4896], ["O", 0.8298, 0.3727, 0.8799], ["O", 0.0161, 0.4729, 0.5011], ["Sn", 0.4893, 0.913, 0.6815], ["Sn", 0.4098, 0.6671, 0.8721], ["O", 0.9242, 0.3315, 0.6609], ["Al", 0.0115, 0.4818, 0.6398], ["O", 0.4153, 0.0426, 0.7208], ["O", 0.6478, 0.019, 0.687], ["O", 0.4533, 0.9738, 0.6225], ["O", 0.6215, 0.651, 0.4664], ["O", 0.7963, 0.5855, 0.8437], ["O", 0.2662, 0.4971, 0.9416], ["O", 0.2478, 0.7606, 0.6023], ["O", 0.4655, 0.3151, 0.576], ["O", 0.9661, 0.4042, 0.5898], ["O", 0.7637, 0.8616, 0.4956], ["Sn", 0.4858, 0.138, 0.5971], ["Sn", 0.5948, 0.636, 0.5294], ["O", 0.9665, 0.9733, 0.8879], ["O", 0.7038, 0.3269, 0.7008], ["Sn", 0.7177, 0.0404, 0.5168], ["O", 0.301, 0.1275, 0.6064], ["O", 0.9473, 0.4371, 0.8181], ["O", 0.9531, 0.811, 0.8049], ["O", 0.9095, 0.7819, 0.6107], ["O", 0.5356, 0.7361, 0.9548], ["O", 0.2005, 0.7649, 0.774], ["O", 0.2279, 0.0164, 0.9389], ["O", 0.0434, 0.7666, 0.5453], ["O", 0.2863, 0.908, 0.6765], ["O", 0.5134, 0.781, 0.728], ["O", 0.7382, 0.0814, 0.8739], ["O", 0.7811, 0.2005, 0.9467], ["O", 0.2886, 0.0999, 0.7846], ["O", 0.8655, 0.3851, 0.9752], ["O", 0.2756, 0.9371, 0.5476], ["Al", 0.7738, 0.4435, 0.6685], ["Al", 0.663, 0.1088, 0.924], ["Sn", 0.8636, 0.7969, 0.5476], ["O", 0.1326, 0.6324, 0.45], ["Sn", 0.4983, 0.6194, 0.6939], ["Sn", 0.2496, 0.6094, 0.799], ["O", 0.829, 0.9679, 0.5637], ["O", 0.6323, 0.527, 0.6644], ["O", 0.473, 0.9221, 0.4827], ["O", 0.6342, 0.0911, 0.4613], ["Al", 0.7039, 0.1752, 0.6716], ["O", 0.3001, 0.3463, 0.7172], ["Al", 0.6194, 0.6451, 0.9241], ["O", 0.1181, 0.9252, 0.7318], ["O", 0.3282, 0.3259, 0.8839], ["O", 0.9873, 0.3815, 0.7375], ["Sn", 0.7266, 0.3644, 0.9301]]}, "structure_after_r2scan": {"lattice_angstrom": [[11.347, 0.0, 0.0], [0.0, 11.347, 0.0], [0.0, 0.0, 31.894]], "sites_fractional": [["Al", 0.0473, 0.0275, 0.4525], ["Ga", 0.242, 0.2381, 0.4425], ["Al", 0.0361, 0.5229, 0.4491], ["Ga", 0.235, 0.7397, 0.4345], ["Al", 0.5106, 0.0001, 0.444], ["Ga", 0.7415, 0.2038, 0.4503], ["Al", 0.5263, 0.5199, 0.449], ["Ga", 0.7263, 0.7589, 0.4468], ["As", 0.1224, 0.3732, 0.4006], ["As", 0.3815, 0.1233, 0.3999], ["As", 0.1279, 0.891, 0.3974], ["As", 0.3857, 0.6179, 0.4011], ["As", 0.6335, 0.3667, 0.4086], ["As", 0.8863, 0.1141, 0.4037], ["As", 0.6233, 0.8764, 0.3957], ["As", 0.8689, 0.6286, 0.4082], ["Al", 0.9979, 0.2483, 0.3573], ["Ga", 0.2556, 0.0054, 0.3546], ["Al", 0.9997, 0.7495, 0.3607], ["Ga", 0.2484, 0.4979, 0.3576], ["Al", 0.5039, 0.2536, 0.3583], ["Ga", 0.7565, 0.0021, 0.3562], ["Al", 0.4988, 0.7471, 0.3551], ["Ga", 0.7514, 0.5001, 0.3604], ["As", 0.1246, 0.125, 0.3113], ["As", 0.3754, 0.375, 0.3113], ["As", 0.1246, 0.625, 0.3113], ["As", 0.3754, 0.875, 0.3113], ["As", 0.6246, 0.125, 0.3113], ["As", 0.8754, 0.375, 0.3113], ["As", 0.6246, 0.625, 0.3113], ["As", 0.8754, 0.875, 0.3113], ["Al", 0.0, 0.0, 0.2668], ["Ga", 0.25, 0.25, 0.2668], ["Al", 0.0, 0.5, 0.2668], ["Ga", 0.25, 0.75, 0.2668], ["Al", 0.5, 0.0, 0.2668], ["Ga", 0.75, 0.25, 0.2668], ["Al", 0.5, 0.5, 0.2668], ["Ga", 0.75, 0.75, 0.2668], ["As", 0.1246, 0.375, 0.2224], ["As", 0.3754, 0.125, 0.2224], ["As", 0.1246, 0.875, 0.2224], ["As", 0.3754, 0.625, 0.2224], ["As", 0.6246, 0.375, 0.2224], ["As", 0.8754, 0.125, 0.2224], ["As", 0.6246, 0.875, 0.2224], ["As", 0.8754, 0.625, 0.2224], ["Al", 0.0, 0.25, 0.1779], ["Ga", 0.25, 0.0, 0.1779], ["Al", 0.0, 0.75, 0.1779], ["Ga", 0.25, 0.5, 0.1779], ["Al", 0.5, 0.25, 0.1779], ["Ga", 0.75, 0.0, 0.1779], ["Al", 0.5, 0.75, 0.1779], ["Ga", 0.75, 0.5, 0.1779], ["As", 0.1246, 0.125, 0.1334], ["As", 0.3754, 0.375, 0.1334], ["As", 0.1246, 0.625, 0.1334], ["As", 0.3754, 0.875, 0.1334], ["As", 0.6246, 0.125, 0.1334], ["As", 0.8754, 0.375, 0.1334], ["As", 0.6246, 0.625, 0.1334], ["As", 0.8754, 0.875, 0.1334], ["Al", 0.9953, 0.0019, 0.0858], ["Ga", 0.2381, 0.2628, 0.0872], ["Al", 0.0038, 0.4957, 0.0864], ["Ga", 0.2495, 0.7499, 0.089], ["Al", 0.4895, 0.0083, 0.0889], ["Ga", 0.751, 0.2493, 0.0888], ["Al", 0.4985, 0.4997, 0.0874], ["Ga", 0.7528, 0.747, 0.0892], ["As", 0.1085, 0.3649, 0.0383], ["As", 0.3629, 0.1377, 0.0424], ["As", 0.1166, 0.864, 0.0434], ["As", 0.3689, 0.6233, 0.0427], ["As", 0.6244, 0.37, 0.0447], ["As", 0.8661, 0.1273, 0.0401], ["As", 0.6083, 0.8641, 0.0505], ["As", 0.8817, 0.6296, 0.0419], ["Al", 0.8866, 0.227, 0.9684], ["Ga", 0.2441, 0.9915, 0.0032], ["Al", 0.0264, 0.7199, 0.9914], ["Ga", 0.2251, 0.5116, 0.9995], ["Al", 0.5161, 0.2318, 0.9972], ["Ga", 0.7066, 0.0084, 0.0104], ["Al", 0.4693, 0.7751, 0.0018], ["Ga", 0.7705, 0.4851, 0.0034], ["Sn", 0.2457, 0.4577, 0.6819], ["Sn", 0.1744, 0.7562, 0.7078], ["Al", 0.9731, 0.5421, 0.7277], ["O", 0.0641, 0.9863, 0.8108], ["Sn", 0.3599, 0.3836, 0.5316], ["Sn", 0.9724, 0.2157, 0.7097], ["O", 0.9799, 0.7096, 0.7252], ["O", 0.0831, 0.9278, 0.6021], ["O", 0.1128, 0.1422, 0.6708], ["O", 0.9907, 0.1678, 0.5937], ["O", 0.865, 0.1469, 0.8172], ["Al", 0.0753, 0.0593, 0.9118], ["Al", 0.0694, 0.7382, 0.6037], ["O", 0.7401, 0.8831, 0.8503], ["Al", 0.0763, 0.8529, 0.7838], ["Sn", 0.2618, 0.9288, 0.6118], ["O", 0.8801, 0.5393, 0.6734], ["O", 0.4528, 0.7345, 0.547], ["O", 0.3267, 0.4476, 0.7976], ["O", 0.8234, 0.1219, 0.7084], ["Al", 0.7883, 0.9606, 0.7086], ["O", 0.2338, 0.5894, 0.8655], ["O", 0.0913, 0.3865, 0.8942], ["Al", 0.516, 0.774, 0.7871], ["O", 0.1449, 0.1315, 0.8689], ["Al", 0.3975, 0.4008, 0.9203], ["O", 0.1543, 0.3763, 0.6363], ["O", 0.8361, 0.5651, 0.759], ["O", 0.9671, 0.8292, 0.9619], ["O", 0.2831, 0.5276, 0.558], ["O", 0.6656, 0.7317, 0.7938], ["O", 0.8005, 0.1778, 0.5047], ["O", 0.5646, 0.7193, 0.8728], ["Sn", 0.5574, 0.3973, 0.6213], ["O", 0.3016, 0.6185, 0.7087], ["Al", 0.1372, 0.1271, 0.8098], ["Sn", 0.3808, 0.6394, 0.5984], ["Al", 0.138, 0.5352, 0.9148], ["O", 0.4702, 0.7266, 0.6487], ["Sn", 0.7285, 0.2331, 0.8428], ["O", 0.6014, 0.3113, 0.8758], ["O", 0.9033, 0.9337, 0.6695], ["O", 0.3733, 0.8919, 0.9852], ["Sn", 0.4592, 0.0834, 0.7799], ["O", 0.345, 0.3193, 0.4764], ["Al", 0.3698, 0.8403, 0.5162], ["Sn", 0.1529, 0.2194, 0.6096], ["Sn", 0.8478, 0.8605, 0.9212], ["O", 0.1412, 0.2863, 0.8155], ["Al", 0.1323, 0.8567, 0.5205], ["O", 0.7127, 0.3608, 0.7919], ["O", 0.504, 0.9192, 0.809], ["O", 0.4039, 0.681, 0.8093], ["O", 0.0712, 0.5785, 0.6045], ["O", 0.7911, 0.1424, 0.6256], ["O", 0.8127, 0.9328, 0.7632], ["O", 0.5196, 0.0006, 0.9007], ["O", 0.9969, 0.148, 0.9451], ["O", 0.5741, 0.0927, 0.9821], ["Sn", 0.0962, 0.4675, 0.5567], ["O", 0.1943, 0.3137, 0.5554], ["Al", 0.049, 0.3847, 0.7897], ["Al", 0.6091, 0.9862, 0.8505], ["O", 0.5588, 0.2164, 0.6443], ["Al", 0.7086, 0.7179, 0.8512], ["O", 0.0269, 0.935, 0.4942], ["Sn", 0.2158, 0.0572, 0.7202], ["Sn", 0.8208, 0.7468, 0.7612], ["O", 0.7739, 0.789, 0.7014], ["O", 0.7356, 0.3728, 0.6168], ["O", 0.3157, 0.8059, 0.8895], ["O", 0.7533, 0.7212, 0.9088], ["Al", 0.8689, 0.277, 0.6089], ["O", 0.5022, 0.3272, 0.9542], ["O", 0.4935, 0.4879, 0.5029], ["O", 0.7497, 0.6476, 0.5492], ["Al", 0.9116, 0.7672, 0.6708], ["O", 0.4802, 0.5334, 0.906], ["Al", 0.3904, 0.3743, 0.7576], ["O", 0.0704, 0.7558, 0.659], ["O", 0.1226, 0.6159, 0.9701], ["O", 0.0848, 0.1479, 0.7522], ["O", 0.7377, 0.961, 0.9537], ["O", 0.0872, 0.5224, 0.6882], ["Al", 0.9484, 0.4466, 0.8796], ["Sn", 0.9254, 0.0122, 0.6149], ["O", 0.6805, 0.5244, 0.9523], ["O", 0.512, 0.4676, 0.7381], ["O", 0.1398, 0.1386, 0.4653], ["O", 0.3945, 0.4933, 0.6464], ["O", 0.6018, 0.1121, 0.8142], ["O", 0.5792, 0.0546, 0.5546], ["Sn", 0.8842, 0.9741, 0.8243], ["O", 0.5307, 0.5414, 0.5836], ["Al", 0.6197, 0.3475, 0.748], ["Al", 0.8028, 0.4854, 0.8056], ["O", 0.9946, 0.58, 0.9], ["O", 0.494, 0.2561, 0.7609], ["Sn", 0.3727, 0.9306, 0.9242], ["O", 0.0972, 0.5253, 0.7724], ["Al", 0.1876, 0.2861, 0.8708], ["O", 0.2441, 0.7766, 0.4914], ["O", 0.8283, 0.3456, 0.886], ["O", 0.034, 0.4891, 0.5013], ["Sn", 0.4837, 0.8996, 0.6822], ["Sn", 0.3993, 0.6603, 0.8735], ["O", 0.9191, 0.324, 0.6615], ["Al", 0.0037, 0.4702, 0.6416], ["O", 0.4103, 0.0272, 0.7218], ["O", 0.6438, 0.0074, 0.6872], ["O", 0.4462, 0.9604, 0.623], ["O", 0.6168, 0.6433, 0.4679], ["O", 0.761, 0.5761, 0.845], ["O", 0.2721, 0.4746, 0.9443], ["O", 0.2416, 0.7477, 0.6036], ["O", 0.4606, 0.3012, 0.5762], ["O", 0.9596, 0.3961, 0.5898], ["O", 0.7594, 0.8518, 0.4978], ["Sn", 0.4802, 0.124, 0.5975], ["Sn", 0.5881, 0.6236, 0.5307], ["O", 0.9574, 0.9618, 0.8866], ["O", 0.6977, 0.3136, 0.7012], ["Sn", 0.718, 0.0295, 0.5186], ["O", 0.2932, 0.1139, 0.6065], ["O", 0.9381, 0.4278, 0.8238], ["O", 0.9429, 0.7971, 0.8064], ["O", 0.9026, 0.7605, 0.6122], ["O", 0.5261, 0.736, 0.955], ["O", 0.19, 0.7477, 0.7752], ["O", 0.2143, 0.009, 0.9416], ["O", 0.0358, 0.7536, 0.5466], ["O", 0.2814, 0.8913, 0.6769], ["O", 0.5019, 0.7664, 0.7299], ["O", 0.709, 0.0839, 0.88], ["O", 0.7376, 0.2044, 0.949], ["O", 0.2822, 0.0897, 0.7857], ["O", 0.8561, 0.3795, 0.972], ["O", 0.2656, 0.9206, 0.5475], ["Al", 0.7666, 0.4325, 0.6693], ["Al", 0.6505, 0.0781, 0.9315], ["Sn", 0.8572, 0.7835, 0.5501], ["O", 0.1176, 0.6357, 0.4311], ["Sn", 0.4915, 0.6062, 0.6958], ["Sn", 0.2399, 0.5934, 0.8009], ["O", 0.8275, 0.9553, 0.5658], ["O", 0.625, 0.5138, 0.6661], ["O", 0.4577, 0.9098, 0.4817], ["O", 0.6303, 0.0807, 0.4639], ["Al", 0.6976, 0.1624, 0.6724], ["O", 0.2943, 0.3309, 0.7179], ["Al", 0.6115, 0.6455, 0.9242], ["O", 0.1147, 0.9124, 0.7328], ["O", 0.3297, 0.3068, 0.8857], ["O", 0.9711, 0.3676, 0.7416], ["Sn", 0.6882, 0.3639, 0.9261]]}, "definitions": "The barrier for holes is the channel's valence edge less the insulator's, and that for electrons is the insulator's conduction edge less the channel's. By our own rule, the glass's valence edge passes over one filled level for every 20 anions, which in oxides usually puts it 0.2 to 0.7 eV under the highest, and with nitrogen can put it further. Its conduction edge passes over up to as many empty levels that are spread over fewer than ten atoms.", "notes_on_the_results": {"why_null": "Most of this design's stacks have no gap, so charge can cross their interfaces and pin the line-up. The mean barriers are left null, as are those of each stack with no gap."}, "run_times": ["r²SCAN and HSE06 on the channel's crystal in our DFT code (8 atoms): 41 s on 16 vCPUs (AMD EPYC).", "melt, quench and vibrations of the glass with PET-MAD, 6 runs (121 atoms): 2,527 to 3,013 s each on 4 vCPUs (AMD EPYC).", "r²SCAN relaxation of the glass in our DFT code, 6 runs (121 atoms): 102 to 208 s each on 16 vCPUs (AMD EPYC, Intel Xeon).", "levels of the glass in our DFT code, once with HSE06 and twice with dielectric-dependent PBE0, 6 runs (121 atoms): 276 to 430 s each on 16 vCPUs (AMD EPYC, Intel Xeon).", "melt and quench of the insulator on the channel with PET-MAD, 10 runs (243 atoms): 783 to 2,420 s each on 16 vCPUs (AMD EPYC, Intel Xeon).", "r²SCAN relaxation of the stack in our DFT code, 10 runs (243 atoms): 183 to 547 s each on 16 vCPUs (AMD EPYC, Intel Xeon)."]}